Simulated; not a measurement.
{"formula": "Y8AsTe4Se3", "space_group": "R-3m", "property": "plasma frequency and Fermi velocity", "method": {"name": "r²SCAN+rVV10", "program": "The DFT code and BoltzTraP2 26.3.1", "known_error": "In our tests on 28 metals, its plasma frequencies missed the measured ones by 13% in the median and were mostly too high, most of all in the magnets Fe and FeSn, at 1.7 and 2.6 times the measured."}, "notes": ["BoltzTraP2 interpolated the bands from 417 irreducible k-points. The sums over the Fermi surface are at 300 K, without spin–orbit coupling. The plasma frequency is Drude's, unscreened. All electrons are taken to have one mean free path λ, which isn't calculated. Correlations that make electrons heavier are left out."], "values": {"plasma_frequency_eV": 3.09, "rms_fermi_velocity_1e5_m_per_s": 5.0, "resistivity_times_mean_free_path_1e-16_ohm_m2": 28.8, "lowest_plasma_frequency_eV": 2.28, "highest_plasma_frequency_eV": 3.43, "resistivity_times_mean_free_path_along_best_axis_1e-16_ohm_m2": 23.9, "resistivity_times_mean_free_path_along_worst_axis_1e-16_ohm_m2": 48.3}, "structure": {"cell": {"a": 8.359, "c": 20.937}, "sites": [["Y", "6c", 0, 0, 0.2614], ["Y", "18h", 0.1642, 0.8358, 0.0717], ["As", "3a", 0, 0, 0], ["Te", "3b", 0, 0, 0.5], ["Te", "9d", 0.5, 0, 0.5], ["Se", "9e", 0.5, 0, 0]], "relaxed_in": "r²SCAN+rVV10", "starting_structure": "a calculated one from the Alexandria database"}, "ground_state": {"method": "r²SCAN+rVV10", "program": "dft", "energy_above_hull_meV_per_atom": 27, "magnetic_order": "none"}, "notes_on_the_results": {"notes": ["The plasma frequency is 3.43 eV in the ab plane and 2.28 along c, with a root mean square of 3.09. On their own k-mesh, these sums have 0.39 states per eV and atom at the Fermi level.", "The resistivity times λ is 23.9 × 10⁻¹⁶ Ω m² in the ab plane and 48.3 along c, with a harmonic mean of 28.8."]}, "run_times": {"this_property": ["r²SCAN+rVV10 single point with band energies, 7 runs (16 atoms, 5×5×5 k-mesh): from 14 s (bands at 32 k-points) to 76 s (bands at 417 k-points) on 16 vCPUs, summing to 4.1 min.", "BoltzTraP2, band interpolation and Boltzmann transport, 4 runs (16 atoms, 7 bands): from 3 s (32 irreducible k-points) to 6 s (417 irreducible k-points) on 4 vCPUs (AMD EPYC), summing to 16 s.", "Together these used 67 vCPU-minutes."]}}